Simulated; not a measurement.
{"title": "A matched pair for the selective deposition of HfO₂: Hf(NEtMe)₄, with no inhibitor, on O-covered Ru and on SiO₂", "precursor": "Hf(NEtMe)₄ [tetrakis(ethylmethylamido)hafnium]", "series": ["Selective deposition: Hf(NEtMe)₄ [tetrakis(ethylmethylamido)hafnium], with no inhibitor, on two surfaces. The first is each member in turn, and the second is amorphous SiO₂ with 4.1 OH per nm²", "Selective deposition: each precursor, with no inhibitor, on two surfaces. The first is Ru(0001), with a quarter layer of O in hcp hollows (2×2), and the second is amorphous SiO₂ with 4.1 OH per nm²"], "method": "Plane-wave PAW DFT, on periodic slabs. Learned potentials quenched any glass and proposed the poses and paths, and r²SCAN+rVV10 refined the lowest, so it gives the structures, bond lengths and charges. The other functionals' energies are single points on those structures, with hybrids only where the slab has a gap. A lower pose or path may exist, and only a few sorts of first reaction were searched.", "known_errors": "Such calculations failed our test of whether they predict a measured selectivity. A kinetic rule, which we fixed beforehand, turned their energies into a call of growth on one surface, on the other, or with no selectivity. It was right for 22 of 50 published cases (44%), where always saying “no selectivity” is right for 25. Of the 25 selective cases it got 6 and had 3 backwards, and it called 9 of the other 25 selective. Where all the functionals agreed it was right for 19 of 38. On 24 further cases it got 11, as does that same guess. This tests the slabs, the energies and that rule together, and says nothing of any one energy's accuracy. The simpler comparisons of rates that are given here weren't tested themselves, and neither they nor the methods' agreement should be read as a forecast of whether or where a film grows. Each surface is one small, ideal patch, which is taken to stay as it is. A rate is that of the most reactive site that was found, however scarce, so a face with few such sites can seem as reactive as one with many. Steps, grain boundaries, dirt, later reactions, the precursor's decomposition in the gas and the growth of nuclei are left out, so a ratio of first steps' rates isn't a film's selectivity. This method's transition states missed our check against measurements: r²SCAN+rVV10 put 18 of 19, mostly of small molecules on silicon and metals, lower against the gas than experiments do, and was off by 0.38 eV on average (76% of their mean size, or 3.7 decades in a rate at 250 °C), and rev-vdW-DF2 by 0.30 eV (59%). A second check judged r²SCAN+rVV10's mean errors by pass marks that we fixed beforehand. Its measurements are mostly of small molecules, and its desorptions mostly of weakly bound ones, near 200 K. The 55 free-energy barriers to desorption from metals were 22% off, mostly too high, which passes, but is no better than guessing one value for all (rev-vdW-DF2 was 30% off, mostly too low, and misses). Without Au and Ag r²SCAN+rVV10's error is 32%, which would miss. The 31 on bare oxides and graphite were 18% off, which passes (rev-vdW-DF2 was 29% off, and misses). The 20 prefactors of desorption were 1.5 decades off, mostly too high, which only just passes, but is no better than guessing one value for all. The 16 free-energy barriers to a first reaction on metals were 26% off, mostly too low, which misses (rev-vdW-DF2 was 26% off, mostly too low, and misses). The 14 free-energy barriers to a layer's decomposition on metals were 51% off, mostly too high, which misses, and is no better than guessing one value for all (rev-vdW-DF2 was 50% off, and misses). The worst was four times too high, in a perfect layer that left its fragments no free site, and 3 more layers gave no value. The 10 chances that a precursor reacts at a collision were 4.2 decades off, too high in 8, which misses, and is no better than guessing one value for all (rev-vdW-DF2 was 4.0 decades off, too high in 8, and misses). About half of those references are our estimates from the dose that saturates a face, whereas the calculation is for its best site. The 12 chances that H₂ or CH₄ reacts at a collision with a metal were 1.6 decades off, too high in 12, which passes (rev-vdW-DF2 was 1.0 decades off, too high in 10, and passes). The 43 full layers' densities were 27% off, which misses. On metals the outcome was right for 42 of 43 molecules that react on heating, and 18 of 27 that leave whole, which misses. Another 5 of its slowest cases hadn't ended. No rate was checked for a precursor of Mo, Ru or Hf, on a native oxide, or for any precursor on a layer. The SiO₂ slab isn't in its lowest form. The values here count from the slab as it was prepared, unless they say otherwise.", "definitions": "Energies are electronic ones, in eV, with no zero-point term. A binding energy, a top and a reaction energy count from the surface and the molecule apart, and are negative where they lie lower. A reaction's top is its highest saddle, or what stands in for one, and its products may lie higher still. Its barrier is that top above the whole molecule's bound state, as it's given. No barrier was searched between that state and the gas or a path's start, so the desorption barrier is taken as the binding's size. A reaction's values are those of the site where its path was followed, and its product may lie lower at another. A table of the fastest reaction's rates takes each method's own fastest at each temperature. A star marks what is bound to the surface, and ·H a molecule or ligand that has taken up a hydrogen.", "rates": {"about": "Rates are by transition-state theory, from each named method's energies on r²SCAN+rVV10's structures, with a value for each temperature. The spread is the range of the methods' logarithms. rev-vdW-DF2 and optB88-vdW are close kin, so their agreement shows little. Gases are ideal, with their translation, rigid rotation, symmetry number and spin. Calculated vibrations are r²SCAN+rVV10's harmonic ones, of the whole molecule and of the surface's light atoms that it engages. A small imaginary one counts as real, and any under 50 cm⁻¹ is raised to that. Estimated vibrations come from a rule of ours, which turns a gas's rigid motions into soft vibrations and is fitted to calculated ones, so their prefactors are only typical ones. On 919 calculated states, most of them outside that fit, it misses the free energy's thermal part by 12% on average (about 13-fold in a rate at 280 °C), and by far more with bulky ligands, so it's shifted to match a like calculated state where there is one. Every site is taken to cover 0.2 nm², to match the calculated one, to ignore its neighbours and to trap each molecule that strikes it while it's empty. Desorption follows from that by detailed balance. “At once” marks a constant over kT/h, about 10¹³ s⁻¹, where this theory fails and no spread is given. A reaction's rate is how fast an unreacted site is converted for good, if that were its only reaction. A product can fall back until its by-product leaves, or until a further step uses it up, which is assumed to take a second. Only the time that a site spends unreacted is counted, so a rate can exceed that step's. A reaction with no barrier, whose product lies below the bound molecule, is taken straight from the gas, with no wait as that molecule, so its rate is an upper limit. An H atom that splits off an arriving molecule on a metal is assumed not to return. The rate includes the wait for a molecule, so it can't exceed the collisions, and methods that all reach that limit may still differ on the barrier. Tunnelling, other conformers and a weakly bound molecule's free gliding are left out, so the spread isn't the whole error. These are single steps on an ideal face, and not rates of growth.", "celsius": [150, 250, 350], "pressures_Pa": {"precursor": 10}}, "surfaces": {"O-covered Ru": {"is": "Ru(0001), with a quarter layer of O in hcp hollows (2×2)", "work_function_eV": {"r²SCAN+rVV10": 5.29}}, "SiO₂": {"is": "amorphous SiO₂ with 4.1 OH per nm²", "note": "This is one patch of 1.5 nm² of one glass, whose sites differ from each other and from other patches'. It has strained small rings, and hollows about 5 Å deep.", "slab's_band_edges_from_the_vacuum_eV": {"r²SCAN+rVV10": {"highest_filled": -8.15, "lowest_empty": -1.93}, "HSE06-D3(BJ)": {"highest_filled": -9.09, "lowest_empty": -1.75}}}}, "precursor_on_the_clean_surfaces": {"O-covered Ru": {"cell": "1.01 nm², 68 atoms before the gas, 3×3 k-points and 540 eV", "doubts": ["Some of these results are doubtful; see the notes after them."], "whole_molecule": {"held_by": "1 bond between its Hf and the face's O, 1 bond between its Hf and the face's Ru and 2 bonds between its N and the face's Ru", "shortest_distances_Å": {"its Hf to the face's O": 2.14, "its Hf to the face's Ru": 2.9, "its N to the face's Ru": 2.29}, "its_most_stretched_bond": "Hf–N, by 18%", "bader_charge_of_the_bound_molecule_e": 0.32, "binding_energy_eV": {"r²SCAN+rVV10": -3.12, "rev-vdW-DF2": -2.51, "optB88-vdW": -2.84, "spread": "0.61 eV (20%)"}, "vibrations": "calculated", "desorption": {"log10_prefactor_per_second_at_250_C": 23.4, "log10_rate_constant_per_second": {"r²SCAN+rVV10": [-11.9, -5.1, -0.6], "rev-vdW-DF2": [-4.7, 0.7, 4.3], "optB88-vdW": [-8.7, -2.5, 1.6], "spread": [7.2, 5.8, 4.9]}}}, "fastest_reaction_by_r²SCAN+rVV10_at_250_C": {"equation": "Hf(NEtMe)₄ → C₁₂H₃₁HfN₄* + H*, by C–H scission, on the face's metal atoms", "doubts": ["Some of these results are doubtful; see the notes after them."], "sort": "scission of one of its C–H bonds on the face's metal atoms", "lengths_at_its_top_Å": {"C–H, parting": 1.71}, "bader_charge_of_the_gas's_atoms_at_its_end_e": 0.54, "barrier_eV": {"r²SCAN+rVV10": 0.39, "rev-vdW-DF2": 0.38, "optB88-vdW": 0.44, "spread": "0.06 eV (15%)"}, "top_eV": {"r²SCAN+rVV10": -2.73, "rev-vdW-DF2": -2.13, "optB88-vdW": -2.41, "spread": "0.60 eV (22%)"}, "reaction_energy_eV": {"r²SCAN+rVV10": -2.95, "rev-vdW-DF2": -2.37, "optB88-vdW": -2.64, "spread": "0.58 eV (20%)"}, "vibrations": "calculated and estimated", "log10_prefactor_per_second_at_250_C": 14.2, "notes_on_the_results": {"doubts": ["By r²SCAN+rVV10 at 250 °C its H could return within a second, so its rate holds only if that H is carried off.", "On its path the molecule comes near its periodic image, so the values include that contact.", "Its reaction energy is that of a lower form of the product, to which no way was calculated."]}}, "log10_rate_of_the_fastest_reaction_per_site_per_second": {"r²SCAN+rVV10": [4.1, 4.1, 4.0], "rev-vdW-DF2": [4.1, 4.1, 4.0], "optB88-vdW": [4.1, 4.1, 4.0], "spread": [0.0, 0.0, 0.0]}, "other_reactions": [{"equation": "Hf(NEtMe)₄ → Hf(NEtMe)₃* + NEtMe*", "doubts": ["Some of these results are doubtful; see the notes after them."], "r²SCAN+rVV10": {"top_eV": -2.94, "reaction_energy_eV": -3.16}, "notes_on_the_results": {"doubts": ["At 250 °C its product mostly falls back.", "On its path the molecule comes near its periodic image, so the values include that contact.", "Its reaction energy is that of a lower form of the product, to which no way was calculated."]}}], "notes_on_the_results": {"doubts": ["The bound molecule comes within 2.4 Å of its periodic image, so its energy includes that contact."]}}, "SiO₂": {"cell": "1.45 nm², 101 atoms before the gas, 1×1 k-points and 540 eV", "whole_molecule": {"held_by": "1 bond between its N and the face's Si, 1 bond between its Hf and the face's O and 1 hydrogen bond between its N and the face's H", "shortest_distances_Å": {"its N to the face's Si": 1.88, "its Hf to the face's O": 2.26, "its N to the face's H": 1.71}, "its_most_stretched_bond": "Hf–N, by 10%", "bader_charge_of_the_bound_molecule_e": 0.15, "binding_energy_eV": {"r²SCAN+rVV10": -1.71, "rev-vdW-DF2": -1.52, "optB88-vdW": -1.96, "HSE06-D3(BJ)": -1.72, "ωB97M-V": -1.78, "spread": "0.44 eV (26%)"}, "vibrations": "calculated", "desorption": {"log10_prefactor_per_second_at_250_C": 22.7, "log10_rate_constant_per_second": {"r²SCAN+rVV10": [4.2, 7.7, 10.1], "rev-vdW-DF2": [6.4, 9.5, 11.6], "optB88-vdW": [1.2, 5.3, 8.1], "HSE06-D3(BJ)": [4.0, 7.6, 10.0], "ωB97M-V": [3.2, 7.0, 9.5], "spread": [5.2, 4.2, 3.5]}}}, "fastest_reaction_by_r²SCAN+rVV10_at_250_C": {"equation": "O–H* + Hf(NEtMe)₄ → O–Hf(NEtMe)₃* + HNEtMe, with further changes of bonds", "doubts": ["Some of these results are doubtful; see the notes after them."], "sort": "exchange of its NEtMe with the face's O–H", "reaction_energy_with_the_by_product_in_the_gas_eV": {"r²SCAN+rVV10": -2.05, "rev-vdW-DF2": -2.0, "optB88-vdW": -2.23, "HSE06-D3(BJ)": -2.17, "ωB97M-V": -2.01, "spread": "0.23 eV (11%)"}, "desorption_barrier_of_the_by_product_eV": {"r²SCAN+rVV10": 1.4, "rev-vdW-DF2": 1.27, "optB88-vdW": 1.49, "HSE06-D3(BJ)": 1.35, "ωB97M-V": 1.51, "spread": "0.24 eV (17%)"}, "vibrations": "calculated", "notes_on_the_results": {"doubts": ["No barrier was found on the path to its product, so its rate is an upper limit.", "Bonds other than its own changed too, and the energies include that."]}}, "log10_rate_of_the_fastest_reaction_per_site_per_second": {"r²SCAN+rVV10": [4.1, 4.1, 4.0], "rev-vdW-DF2": [4.1, 4.1, 4.0], "optB88-vdW": [4.1, 4.1, 4.0], "HSE06-D3(BJ)": [4.1, 4.1, 4.0], "ωB97M-V": [4.1, 4.1, 4.0], "spread": [0.0, 0.0, 0.0]}}}, "comparison": {"about": "These are calculated steps on ideal slabs, and no forecast of whether or where a film grows, even where the methods agree. A rule that we built on such steps called 22 of 50 published cases of selective deposition rightly (44%), where always saying “no selectivity” gets 25. What follows comes from the same states as the rates above. The precursor's uptake is how often an empty site gains it for at least a second. Where the bound molecule stays that long, every collision is assumed to count, less any that a calculated saddle before that state turns back. Otherwise it's the collisions times the chance of its likeliest reaction that leaves its central atom there. It has a range where a product can fall back or carry that atom off, or where the whole molecule, if it ignored its neighbours, would fill most sites but leaves within a second, as the further step that uses that state up takes a second or no time. Where r²SCAN+rVV10 has a by-product leave within that second, its calculated exit is the further step, and gives no range.", "log10_of_the_precursor's_uptake_on_O-covered Ru_over_that_on_SiO₂": {"r²SCAN+rVV10": [0.0, 0.0, 0.0], "rev-vdW-DF2": [0.0, 0.0, 0.0], "optB88-vdW": [0.0, 0.0, 0.0], "spread": [0.0, 0.0, 0.0]}, "at_250_C": "By r²SCAN+rVV10, on O-covered Ru the precursor binds by 3.1 eV and stays, and is assumed to be taken up at every collision, which is an upper limit, as any barrier on its way in is left out. On SiO₂ the precursor is taken up by reacting (O–H* + Hf(NEtMe)₄ → O–Hf(NEtMe)₃* + HNEtMe, with further changes of bonds), at about 10^4 s⁻¹. On SiO₂ DFT didn't search for a barrier on the way to that path's start, so the rate may be too high. Its calculated uptake is within tenfold on the two by all 3 methods. It's over 1 s⁻¹ on both by all 3 methods."}, "run_times": {"about": "Measured hours of all the calculations that this pair draws on, most of which other records share. A card is a GPU.", "programs": ["dft", "dft", "PET-MAD-S 1.6.0", "dft-python", "simple-dftd3 1.7"], "r²SCAN+rVV10": {"core_hours": 751.41}, "rev-vdW-DF2": {"core_hours": 27.29}, "optB88-vdW": {"core_hours": 32.89}, "HSE06-D3(BJ)": {"core_hours": 1.03, "card_hours": 0.02}, "ωB97M-V": {"core_hours": 5.09, "card_hours": 0.04}, "searches, and other runs": {"core_hours": 162.53, "card_hours": 0.05}}}